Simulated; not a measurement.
{"formula": "TmCu3S3", "space_group": "R-3", "property": "refractive index and optical absorption", "method": {"name": "r²SCAN by independent particles, moved to HSE06's gap, without excitons, local fields, phonons or spin–orbit coupling", "program": "our DFT code", "known_error": "We have no test with 4f electrons held in the core, and in our tests on 54 other crystals with direct gaps over 1.2 eV, it missed the refractive index measured below the gap by 3% on average."}, "notes": ["The 4f electrons of Tm are held in the core, so every transition from or to them is missing, and the real crystal can absorb light below these onsets.", "The onsets share the error of HSE06's gap. In our tests on 80 compounds of Cu or Ag, HSE06 missed the measured gap by 0.35 eV on average, and was usually too narrow.", "The remaining notes are on the crystal's structure and ground state.", "Tm is calculated as trivalent, with its 4f electrons held in the core, so their moment and levels are left out. Its PAW file is pslibrary's, regenerated with an added f projector that was set by agreement with VASP.", "Tm's empty 4f level may really lie below the conduction band, and narrow the gap.", "r²SCAN puts Cu's and Ag's filled d levels too high, so such a compound's gap is typically 0.6 to 1.1 eV too narrow, and can close."], "structure": {"cell": {"a": 6.623, "c": 18.877}, "sites": [["Tm", "6c", 0, 0, 0.1664], ["Cu", "18f", 0, 0.3379, 0.6236], ["S", "18f", 0.0006, 0.3323, 0.7507]], "relaxed_in": "r²SCAN", "starting_structure": "a calculated one from the Materials Project"}, "values": {"refractive_index_at_long_wavelengths": 2.79, "electronic_permittivity": 7.8, "refractive_index_at_589_nm": 3.07, "refractive_index_at_589_nm_by_polarisation": {"across c": 3.01, "along c": 3.19}, "birefringence_at_long_wavelengths": 0.113, "birefringence_at_589_nm": 0.179, "abbe_number": null, "onset_of_direct_absorption_at_1_per_μm_eV": 2.74, "onset_above_band_gap_eV": 0.35, "onset_of_direct_absorption_at_10_per_μm_eV": 3.1, "direct_absorption_at_589_nm_per_μm": 0, "efficiency_of_an_ideal_solar_cell_0.5_μm_thick_by_direct_absorption_percent": 8.4}, "ground_state": {"method": "r²SCAN", "program": "our DFT code", "energy_above_hull_meV_per_atom": 0, "magnetic_order_without_4f_moments": "none"}, "notes_on_the_results": {"notes": ["Every transition is moved up by 0.78 eV, which makes the least direct gap 2.54 eV, as in HSE06. The band gap in HSE06 is 2.39 eV, and without phonons nothing is absorbed between the two.", "The transition across r²SCAN's least direct gap, at Γ, is allowed: its Kane energy 2|p|²/m is 1.62 eV, as a mean over polarisations (2.4 across c and 0.00 along c). That is summed over the 2 transitions within about 0.03 eV of the lowest.", "The polarisations' onsets lie close together: their spread, from where one reaches 1 per μm to where all do, is 0.07 eV.", "Up to 10 eV, the mean ε₂, smoothed by 0.1 eV, has peaks of 11 at 3.5 eV, 9.6 at 4.7 eV, 7.0 at 7.4 eV and 7.2 at 9.4 eV.", "The mean index rises by 0.3145 from 656 to 486 nm, for an Abbe number of 6.6, which doesn't count, since the crystal absorbs at or near those wavelengths.", "Sunlight (AM1.5G) offers 7.6 mA/cm² above the band gap of 2.39 eV, of which a film 500 nm thick on a mirror, with no reflection at its front, absorbs 4.4 by direct transitions. With only the radiative loss of a perfect absorber with that gap, a film's efficiency would be 8.4%."]}, "run_times": {"this_property": ["Our DFT code, HSE06 single point with band energies (14 atoms, 50 k-points, bands at 3 k-points): 1.9 min on 16 vCPUs (Intel Xeon).", "Our DFT code, r²SCAN single point with independent-particle optics (14 atoms, 81 k-points, 145 bands, k·p interpolation between the k-points): 92 s on 4 vCPUs (Intel Xeon).", "Our DFT code, r²SCAN single point with independent-particle optics (14 atoms, 81 k-points, 1 k-point for the optics, 32 empty bands): 25 s on 4 vCPUs (Intel Xeon).", "Together these used 37 vCPU-minutes."]}}